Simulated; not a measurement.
{"formula": "HfTeS4", "space_group": "P2/m", "property": "band gap under pressure", "method": {"name": "r²SCAN+rVV10, from cells of slightly less and more volume with the shape and atoms relaxed, at 0 K", "program": "dft", "known_error": "In our tests of r²SCAN on nine mostly stiff crystals without moments, the gap's dE/d ln V was on average 1.0 eV from the measured one and its dE/dP 7 meV per GPa, though a soft crystal's error per GPa can be many times that."}, "notes": ["Its molecules, chains or layers are only weakly bound to one another, so the modulus, and any slope per GPa, is rough.", "The slopes leave out spin–orbit coupling, which can change them.", "The remaining notes are on the crystal's structure and ground state.", "The gap in r²SCAN+rVV10 is typically 20 to 30% too narrow, by our tests."], "values": {"gap_slope_with_pressure_meV_per_GPa": -63.4, "gap_slope_with_log_volume_eV": 1.67, "least_direct_gap_slope_with_log_volume_eV": 1.71, "hydrostatic_bulk_modulus_GPa": 26.3}, "structure": {"cell": {"a": 6.539, "b": 3.701, "c": 5.867, "beta": 90.68}, "sites": [["Hf", "1a", 0, 0, 0], ["Te", "1e", 0.5, 0.5, 0], ["S", "2m", 0.3213, 0, 0.2512], ["S", "2n", 0.1575, 0.5, 0.7565]], "relaxed_in": "r²SCAN+rVV10", "starting_structure": "a calculated one from the Alexandria database"}, "ground_state": {"method": "r²SCAN+rVV10", "program": "dft", "energy_above_hull_meV_per_atom": 72, "band_gap_eV": 1.25, "band_gap_with_spin_orbit_eV": 1.16, "magnetic_order": "none"}, "notes_on_the_results": {"notes": ["With 2% less and more volume (steps of 0.02 in ln V), and the shape and atoms relaxed, the pressure changes by +0.59 and −0.46 GPa, which is a bulk modulus of 26.3 GPa. Each 1% of volume changes a by 0.10%, b by 0.12% and c by 0.79%, and the angles too.", "The r²SCAN+rVV10 gap changes by −37 meV when squeezed and by +30 meV when stretched, so dE/d ln V is 1.67 eV and dE/dP is −63.4 meV per GPa.", "The least direct gap changes by −38 meV when squeezed and by +31 meV when stretched, so its dE/d ln V is 1.71 eV and its dE/dP is −64.9 meV per GPa."]}, "run_times": {"this_property": ["r²SCAN+rVV10 relaxation in a fixed cell, 7 runs (6 atoms, 280 k-points): from 6 s (1 step) to 19 s (4 steps) on 16 vCPUs (Intel Xeon), summing to 82 s.", "r²SCAN+rVV10 single point with band energies, 3 runs (6 atoms): from 11 s (72 k-points, bands at 68 k-points) to 13 s (60 k-points, bands at 46 k-points) on 4 vCPUs (Intel Xeon), summing to 36 s.", "Together these used 24 vCPU-minutes."]}}